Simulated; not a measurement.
{"formula": "CuAgAl", "space_group": "P2_1/m", "property": "orbital make-up of the electronic states", "method": {"name": "r²SCAN, with Löwdin's projections of the states", "program": "our DFT code", "known_error": "In our tests on 61 crystals, our DFT code and VASP agreed within 0.05 eV on a centre and 1 point on a share nine times in ten, but another choice of orbitals often changes a share by 10 to 60% of itself, and typically moves a centre by 0.1 eV, or by 0.3 for an early metal's d and 0.7 for a metal's p."}, "notes": ["Our DFT code projects the states on free atoms' orbitals, made orthogonal by Löwdin's method, and our own script averages over energy, so counts and shares are approximate.", "A shell's centre is the mean energy of the middle 80% of its filled states, over all its element's atoms, and its marks are the means around their 10% and 90% points. Its count includes its share of the bonds, so a formally empty shell has one too.", "Energies are from the Fermi level, and states are counted down to −12 eV, or −17 for Al 3p. A shell may have gaps between its marks, so its centre is a mean and needn't be a level. Weight in a distant band can pull a mark far out, and the centre too.", "Densities of states are of both spins, and are converged to about 5%, except beside narrow peaks and in dips. Those at the Fermi level are averaged over about 0.1 eV, so beside a steep edge they take in its tail.", "The rest of the states lies in shells that aren't named, such as most elements' outer s, or in no orbital, as between the atoms. Most metals' empty p shells aren't projected on, so their neighbours' counts and shares take in part of that weight."], "values": {"filled_shells": {"Cu 3d": {"electrons_per_atom": 9.8, "centre_eV": -3.25, "lower_mark_eV": -4.5, "upper_mark_eV": -2.4}, "Ag 4d": {"electrons_per_atom": 9.8, "centre_eV": -5.74, "lower_mark_eV": -6.8, "upper_mark_eV": -3.9}, "Al 3p": {"electrons_per_atom": 2.7, "centre_eV": -3.92, "lower_mark_eV": -7.6, "upper_mark_eV": -0.7}}, "states_at_the_fermi_level_per_eV_per_atom": 0.27, "mean_states_per_eV_per_atom_in_ranges_from_the_fermi_level": {"−1.5 to 0 eV": 0.31, "−0.3 to 0 eV": 0.29, "0 to 0.3 eV": 0.26, "0 to 1.5 eV": 0.19}, "shares_at_the_fermi_level_percent": {"Al 3p": 44, "Cu 3d": 11, "Ag 4d": 7, "the rest": 39}, "states_at_the_fermi_level_per_eV_per_atom_of_its_element": {"Cu 3d": 0.084, "Ag 4d": 0.054, "Al 3p": 0.35}}, "structure": {"cell": {"a": 4.722, "b": 4.39, "c": 4.802, "beta": 119.29}, "sites": [["Cu", "2e", 0.028, 0.25, 0.366], ["Ag", "2e", 0.3247, 0.25, 0.0089], ["Al", "2e", 0.6833, 0.25, 0.6642]], "relaxed_in": "r²SCAN", "starting_structure": "a calculated one from the Alexandria database"}, "ground_state": {"method": "r²SCAN", "program": "our DFT code", "energy_above_hull_meV_per_atom": 86, "magnetic_order": "none"}, "notes_on_the_results": {"notes": ["Within 1.5 eV of the Fermi level the density of states, per eV and atom and averaged over about 0.1 eV, is highest (0.33) at the lower end of that range. Within 1.5 eV of the Fermi level it is lowest (0.14) at +0.95 eV."]}, "run_times": {"this_property": ["Our DFT code, r²SCAN single point with density of states (6 atoms, 648 k-points, 3,840-point k-mesh for the density of states): 35 s on 16 vCPUs (Intel Xeon)."]}}